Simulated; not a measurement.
{"formula": "K3Lu(PO4)2", "space_group": "P-3", "property": "relaxed structure and formation energy", "method": {"name": "r²SCAN", "program": "dft", "known_error": "On oxides and halides in our tests, it missed measured formation enthalpies by 0.07 eV per atom and volumes by 1% on average. Its competing phases and elements may have used any of our builds. Put on one zero, their energies agreed within 0.13 meV per atom in nine of ten, but about one magnetic run in fifty ended in another state."}, "notes": ["A learned potential took the relaxation's first steps, and DFT finished it. No distortion of lower symmetry was looked for, except any that an order of spins or orbitals brings, so the crystal may be unstable against one.", "The hull is built from a list of measured and predicted phases of these elements, in the same method. Most of those were relaxed by a learned potential and then loosely by DFT, which in a few left the potential's cell as it was.", "A label such as K1 counts that element's sites, in the structure's order.", "The formation energy is relative to bcc K, hcp Lu (ferromagnetic in r²SCAN, unlike the real metal; the moments lower that metal by about 25 meV per Lu atom), black P (measured enthalpies usually start from red P or else from white P, which lies higher) and O₂ molecules.", "The gap in r²SCAN is typically 20 to 30% too narrow, by our tests."], "values": {"formation_energy_eV_per_atom": -2.805, "energy_above_hull_meV_per_atom": 0, "cohesive_energy_eV_per_atom": 5.4, "band_gap_eV": 5.82, "gap_is_direct": true, "least_direct_gap_eV": 5.82, "density_g_per_cm3": 3.9, "volume_Å3_per_atom": 14.65, "magnetic_order": "none", "dimensions_of_bonding": 3, "is_polar": false, "nearest_neighbours_Å": {"P–O": 1.51, "Lu–O": 2.18, "K–O": 2.61}, "neighbours": {"K1": "12 O (6 at 3.09 and 6 at 3.33 Å) [distorted KO₁₂ cuboctahedron]", "K2": "9 O (3 at 2.76, 3 at 2.87 and 3 at 3.41 Å) [3 more O at 3.80 Å]", "K3": "9 O at 2.61 to 3.12 Å [2 more O at 3.51 to 3.52 Å]", "Lu1 and Lu2": "6 O at 2.18 to 2.22 Å [LuO₆ octahedron, angles 86 to 94°]", "P": "4 O (1 at 1.51, 2 at 1.55 and 1 at 1.56 Å)", "O1 and O4": "1 P at 1.55 Å, 1 Lu at 2.19 to 2.22 Å and 3 K at 2.78 to 3.09 Å", "O2": "1 P at 1.51 Å and 4 K at 2.61 to 3.33 Å", "O3": "1 P at 1.56 Å, 1 Lu at 2.18 Å and 4 K at 2.93 to 3.41 Å"}, "shortest_distances_of_other_pairs_Å": {"K–P": 3.11, "K–Lu": 3.61, "K–K": 3.7}, "lowest_mixture_of_other_formulas": [{"formula": "K3PO4", "space_group": "Pnma", "share_of_atoms": 0.571, "formation_energy_eV_per_atom": -2.393, "structure_is_from": "the Materials Project"}, {"formula": "LuPO4", "space_group": "I4_1/amd", "share_of_atoms": 0.429, "formation_energy_eV_per_atom": -3.261, "structure_is_from": "the Materials Project"}], "energy_above_that_mixture_meV_per_atom": -40}, "measured": ["Measured at an unlisted temperature: a = 9.601 Å and c = 7.725 Å (Koordinatsionnaya Khimiya 7, 467, 1981; COD 1539669). The relaxed volume is 0.2% smaller. In the measured cell, the relaxed fractional coordinates put every atom within 0.12 Å of its measured place.", "Measured: volume 14.68 Å³/atom (diffraction)."], "structure": {"cell": {"a": 9.627, "c": 7.666}, "sites": [["K", "1a", 0, 0, 0], ["K", "2d", "1/3", "2/3", 0.0094], ["K", "6g", 0.0016, 0.3345, 0.2516], ["Lu", "1b", 0, 0, 0.5], ["Lu", "2d", "1/3", "2/3", 0.535], ["P", "6g", 0.0128, 0.6723, 0.2662], ["O", "6g", 0.0085, 0.1867, 0.6693], ["O", "6g", 0.0719, 0.7021, 0.0796], ["O", "6g", 0.1396, 0.6624, 0.3835], ["O", "6g", 0.1498, 0.4853, 0.713]], "relaxed_in": "r²SCAN", "before_relaxation": {"source": "a measured one from the Crystallography Open Database", "space_group": "P-3", "cell": {"a": 9.601, "c": 7.725}, "sites": [["K", "1a", 0, 0, 0], ["K", "2d", "1/3", "2/3", 0.0064], ["K", "6g", 0.0007, 0.3337, 0.244], ["Lu", "1b", 0, 0, 0.5], ["Lu", "2d", "1/3", "2/3", 0.5275], ["P", "6g", 0.011, 0.6721, 0.2684], ["O", "6g", 0.0059, 0.1836, 0.6747], ["O", "6g", 0.058, 0.6945, 0.0803], ["O", "6g", 0.1429, 0.6633, 0.3721], ["O", "6g", 0.1536, 0.4859, 0.7048]]}}, "notes_on_the_results": {"notes": ["Through its 6 O, each Lu shares corners with 6 P. Through its 4 O, P shares corners with 3 Lu. That count leaves out K.", "Another structure of this formula, one from the Materials Project in space group P2_1/m, lies 1 meV per atom below the crystal, which counts as a tie, and has nearly the same volume.", "The relaxed crystal is itself among the listed phases, one from the Materials Project, and the Materials Project or the COD lists a sample in its space group.", "No moments survive from a start with parallel spins.", "The band gap is direct, at Γ. The valence bands are as high at a point near k = (0.08, 0.25, 0), to within 0.01 eV. Here k is in the reciprocal axes of the conventional cell."]}, "run_times": {"relaxation_and_ground_state": ["The learned potential PET-MAD, first guess at the structure, which DFT may not use (42 atoms): 21 s on 4 vCPUs (AMD EPYC).", "r²SCAN single point, 2 runs (42 atoms): 8 s (18 k-points, spin-polarised) and 18 s (80 k-points) on 16 vCPUs (AMD EPYC).", "r²SCAN relaxation (42 atoms, 18 k-points, 5 steps): 34 s on 4 vCPUs (Intel Xeon 6975P-C).", "r²SCAN single point with band energies, 2 runs (42 atoms, 18 k-points): 12 s (bands at 20 k-points) and 16 s (bands at 25 k-points) on 16 vCPUs (AMD EPYC).", "Together these used 18 vCPU-minutes."]}}